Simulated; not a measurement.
{"series": "The structure and bands of amorphous Ga–Sn oxides", "what_changes": "Sn's share of the cations, with the O that keeps every cation fully oxidised, and the cells' size and rate of cooling where the members' names differ in them. Size alone can do as much as a cation, since In-rich cells of 60 metal atoms quenched 2 to 3% denser than those of 72. Films of In, Ga and Zn alone, but for In₂O₃ in its smaller cells, were quenched by another version of the learned potential", "about": "These values are gathered from the members' own records, and the series may have further members that aren't given here. A pair of members is compared in the methods that have both. The methods disagree on it if two put it in opposite orders, each by more than any stated margin, and it's otherwise too close to tell if one is within that margin. Signs are counted likewise. A percentage is null where the mean size is within the margin. Agreement between methods doesn't show that they're right.", "quantities": [{"quantity": "gap, in eV", "methods_and_checks": [{"for": ["Ga₂O₃, in cells of 180 atoms, cooled at 10 K/ps"], "about": "Plane-wave PAW calculations in the DFT code, on periodic amorphous cells of about 72 metal atoms, which a learned potential quenched and r²SCAN relaxed. The other methods are single points there, and the nuclei are at rest. DD-PBE0 has 1/ε∞ of exact exchange, and HISS is a double range-separated hybrid. DD-RSH-CAM has Thomas and Fermi's range here, counting the d shells, which isn't fitted to ε(q) as the published method's is. Each value is from six to eight cells, which the methods share, so they can agree on a difference that is only the cells' scatter. Cells that began to crystallise were dropped, and r²SCAN aged the rest by keeping the lower forms that passing defects set off. Real films are sputtered or grown, and not quenched. The gap is from the highest filled level to the lowest empty one. The former is a localised tail state, so it isn't a Tauc gap. Before any ageing, eight cells of InGaZnO₄ that were three times as large had mean gaps at Γ 11 ± 4% narrower in r²SCAN and 7 ± 2% in HSE06 than eight of this size (with standard errors). So the gap isn't converged in size, probably since a larger cell holds a deeper tail state. Against measured films, r²SCAN's densities of InGaZnO₄, In₂O₃ and Ga₂O₃ were 2.3% off and the peaks of six bond lengths 0.9% (root mean squares), within our bars of 5 and 2%. Ten measured gaps, of eight compositions from In:Ga:Zn 1:0:1 to Ga₂O₃, were compared with the nearest of ours. On average HSE06's were 21% too narrow, which misses our bar of 15%, r²SCAN's 56%, TASK's 25% and those of G₀W₀ on r²SCAN 6%, while HISS's were 8% too wide, DD-PBE0's 9% and DD-RSH-CAM's 34%. A measured gap is an extrapolated onset, which leaves out the tail states that set these. HSE06's changes with composition were off by 18% of the measured changes (0.14 eV), within our bar of 50%. With no bar set, for InGaZnO₄ and Ga₂O₃ the root of DD-PBE0's ε∞ was 3 to 5% under the refractive index at 620 to 980 nm, and that ε∞ with the ions' part was 1 and 10% over the static permittivity. The masses and edges weren't checked."}, {"for": ["Ga:Sn = 1:1, in cells of 154 atoms, cooled at 30 K/ps", "SnO₂, in cells of 156 atoms, cooled at 30 K/ps"], "about": "Plane-wave PAW calculations in the DFT code, on periodic amorphous cells of 52 to 72 metal atoms, which a learned potential quenched and r²SCAN relaxed. The other methods are single points there, and the nuclei are at rest. DD-PBE0 has 1/ε∞ of exact exchange, and HISS is a double range-separated hybrid. DD-RSH-CAM has Thomas and Fermi's range here, counting any filled outer d shells, which isn't fitted to ε(q) as the published method's is. Each value is from six cells, which the methods share, so they can agree on a difference that is only the cells' scatter. Cells that began to crystallise, or that formed an O–O or metal–metal bond, were dropped, and r²SCAN aged the rest by keeping the lower forms that passing defects set off. Real films are sputtered or grown, and not quenched. The gap is from the highest filled level to the lowest empty one. The former is a localised tail state, so it isn't a Tauc gap. Before any ageing, eight cells of InGaZnO₄ that were three times as large had mean gaps at Γ 11 ± 4% narrower in r²SCAN and 7 ± 2% in HSE06 than eight of 168 atoms (with standard errors). So the gap isn't converged in size, probably since a larger cell holds a deeper tail state. Measured amorphous oxides with Sn, Si or Mg were compared with the nearest of our films, or with a mean of two. Films with W, Al, Hf or any other added cation weren't checked, nor were any masses, edges or permittivities. Four densities, of In–Si and In–Sn oxides, were 7.2% off in r²SCAN (root mean square), and their changes by 60% of the measured ones, which misses our bars of 5 and 50%. In–Si's three were 5 to 9% too high and In–Sn's 4% too low, but they were measured in different ways. With no bar set, ours were 16 and 21% denser than an ALD Sn–Zn oxide and SnO₂ from solution. The peaks of nine In–O, Sn–O and Zn–O bond lengths were 0.8% off (root mean square), within our bar of 2%. Against six measured gaps of oxides with Sn or Mg, HSE06's were 17 to 45% too narrow (31% on average), which misses our bar of 15%, r²SCAN's 63% and TASK's 36%, while DD-RSH-CAM's were on average 18% too wide. HISS's and DD-PBE0's were 12 and 15% off, either way (root mean squares). No method gave the changes from film to film better than guessing none, though the papers' ways of reading a gap differ by about as much as their films do. A measured gap is an extrapolated onset, which leaves out the tail states that set these."}], "members": [{"member": "Ga₂O₃, in cells of 180 atoms, cooled at 10 K/ps", "note": "r²SCAN's standard error over 8 cells is 0.04. The two DD hybrids take 1/ε∞ = 0.307. Its cells' Bragg strength, a measure of order that is about 1 in a crystal, and lower in a glass's larger cells, is 0.16.", "r²SCAN": 2.41, "TASK": 3.61, "HSE06": 3.57, "HISS": 4.62, "DD-PBE0": 4.87, "DD-RSH-CAM": 5.63, "G₀W₀ on r²SCAN": 4.28}, {"member": "Ga:Sn = 1:1, in cells of 154 atoms, cooled at 30 K/ps", "note": "r²SCAN's standard error over 6 cells is 0.03. The two DD hybrids take 1/ε∞ = 0.279. Its cells' Bragg strength, a measure of order that is about 1 in a crystal, and lower in a glass's larger cells, is 0.18.", "r²SCAN": 1.58, "TASK": 2.48, "HSE06": 2.63, "HISS": 3.63, "DD-PBE0": 3.62, "DD-RSH-CAM": 4.38}, {"member": "SnO₂, in cells of 156 atoms, cooled at 30 K/ps", "note": "r²SCAN's standard error over 6 cells is 0.03. The two DD hybrids take 1/ε∞ = 0.259. Its cells' Bragg strength, a measure of order that is about 1 in a crystal, and lower in a glass's larger cells, is 0.17.", "r²SCAN": 1.02, "TASK": 1.8, "HSE06": 2.01, "HISS": 2.99, "DD-PBE0": 2.8, "DD-RSH-CAM": 3.57}], "agreement": {"margin": 0.1, "all methods": {"on_each_member's_sign": {"agree": 3, "disagree": 0}, "on_each_pair's_order": {"agree": 3, "disagree": 0}}, "TASK against r²SCAN": {"on_each_member's_sign": {"agree": 3, "disagree": 0}, "on_each_pair's_order": {"agree": 3, "disagree": 0}, "mean_difference": 0.96, "mean_absolute_difference_as_percent_of_the_mean_size": 57.5, "mean_absolute_difference_in_changes_between_members_as_percent_of_their_mean_size": 30.2}, "HSE06 against r²SCAN": {"on_each_member's_sign": {"agree": 3, "disagree": 0}, "on_each_pair's_order": {"agree": 3, "disagree": 0}, "mean_difference": 1.07, "mean_absolute_difference_as_percent_of_the_mean_size": 63.9, "mean_absolute_difference_in_changes_between_members_as_percent_of_their_mean_size": 12.2}, "HISS against r²SCAN": {"on_each_member's_sign": {"agree": 3, "disagree": 0}, "on_each_pair's_order": {"agree": 3, "disagree": 0}, "mean_difference": 2.08, "mean_absolute_difference_as_percent_of_the_mean_size": 124.4, "mean_absolute_difference_in_changes_between_members_as_percent_of_their_mean_size": 17.3}, "DD-PBE0 against r²SCAN": {"on_each_member's_sign": {"agree": 3, "disagree": 0}, "on_each_pair's_order": {"agree": 3, "disagree": 0}, "mean_difference": 2.09, "mean_absolute_difference_as_percent_of_the_mean_size": 125.3, "mean_absolute_difference_in_changes_between_members_as_percent_of_their_mean_size": 48.9}, "DD-RSH-CAM against r²SCAN": {"on_each_member's_sign": {"agree": 3, "disagree": 0}, "on_each_pair's_order": {"agree": 3, "disagree": 0}, "mean_difference": 2.86, "mean_absolute_difference_as_percent_of_the_mean_size": 171.1, "mean_absolute_difference_in_changes_between_members_as_percent_of_their_mean_size": 48.2}}}, {"quantity": "valence edge against a reference at the O atoms, in eV", "methods_and_checks": [{"for": ["Ga₂O₃, in cells of 180 atoms, cooled at 10 K/ps"], "about": "Plane-wave PAW calculations in the DFT code, on periodic amorphous cells of about 72 metal atoms, which a learned potential quenched and r²SCAN relaxed. The other methods are single points there, and the nuclei are at rest. DD-PBE0 has 1/ε∞ of exact exchange, and HISS is a double range-separated hybrid. DD-RSH-CAM has Thomas and Fermi's range here, counting the d shells, which isn't fitted to ε(q) as the published method's is. Each value is from six to eight cells, which the methods share, so they can agree on a difference that is only the cells' scatter. Cells that began to crystallise were dropped, and r²SCAN aged the rest by keeping the lower forms that passing defects set off. Real films are sputtered or grown, and not quenched. An edge's zero is the electrostatic potential within 0.5 Å of the O nuclei, less the free atom's, as a mean. It depends on the PAW datasets, so only changes between films in one method mean anything. Those aren't band offsets, since the zero moves with O's neighbours, as a core level does. Before any ageing, eight cells of InGaZnO₄ that were three times as large had mean gaps at Γ 11 ± 4% narrower in r²SCAN and 7 ± 2% in HSE06 than eight of this size (with standard errors). So the gap isn't converged in size, probably since a larger cell holds a deeper tail state."}, {"for": ["Ga:Sn = 1:1, in cells of 154 atoms, cooled at 30 K/ps", "SnO₂, in cells of 156 atoms, cooled at 30 K/ps"], "about": "Plane-wave PAW calculations in the DFT code, on periodic amorphous cells of 52 to 72 metal atoms, which a learned potential quenched and r²SCAN relaxed. The other methods are single points there, and the nuclei are at rest. DD-PBE0 has 1/ε∞ of exact exchange, and HISS is a double range-separated hybrid. DD-RSH-CAM has Thomas and Fermi's range here, counting any filled outer d shells, which isn't fitted to ε(q) as the published method's is. Each value is from six cells, which the methods share, so they can agree on a difference that is only the cells' scatter. Cells that began to crystallise, or that formed an O–O or metal–metal bond, were dropped, and r²SCAN aged the rest by keeping the lower forms that passing defects set off. Real films are sputtered or grown, and not quenched. An edge's zero is the electrostatic potential within 0.5 Å of the O nuclei, less the free atom's, as a mean. It depends on the PAW datasets, so only changes between films in one method mean anything. Those aren't band offsets, since the zero moves with O's neighbours, as a core level does. Before any ageing, eight cells of InGaZnO₄ that were three times as large had mean gaps at Γ 11 ± 4% narrower in r²SCAN and 7 ± 2% in HSE06 than eight of 168 atoms (with standard errors). So the gap isn't converged in size, probably since a larger cell holds a deeper tail state."}], "members": [{"member": "Ga₂O₃, in cells of 180 atoms, cooled at 10 K/ps", "note": "r²SCAN's standard error over 8 cells is 0.03. The two DD hybrids take 1/ε∞ = 0.307.", "r²SCAN": -10.23, "TASK": -10.78, "HSE06": -11.03, "HISS": -12.1, "DD-PBE0": -11.87, "DD-RSH-CAM": -12.6}, {"member": "Ga:Sn = 1:1, in cells of 154 atoms, cooled at 30 K/ps", "note": "r²SCAN's standard error over 6 cells is 0.03. The two DD hybrids take 1/ε∞ = 0.279.", "r²SCAN": -10.2, "TASK": -10.73, "HSE06": -10.98, "HISS": -12.03, "DD-PBE0": -11.6, "DD-RSH-CAM": -12.34}, {"member": "SnO₂, in cells of 156 atoms, cooled at 30 K/ps", "note": "r²SCAN's standard error over 6 cells is 0.03. The two DD hybrids take 1/ε∞ = 0.259.", "r²SCAN": -10.05, "TASK": -10.55, "HSE06": -10.82, "HISS": -11.87, "DD-PBE0": -11.3, "DD-RSH-CAM": -12.06}], "agreement": {"margin": 0.09, "all methods": {"on_each_member's_sign": {"agree": 3, "disagree": 0}, "on_each_pair's_order": {"agree": 2, "disagree": 0, "too_close_to_tell": 1}}, "TASK against r²SCAN": {"on_each_member's_sign": {"agree": 3, "disagree": 0}, "on_each_pair's_order": {"agree": 2, "disagree": 0, "too_close_to_tell": 1}, "mean_difference": -0.527, "mean_absolute_difference_as_percent_of_the_mean_size": 5.2, "mean_absolute_difference_in_changes_between_members_as_percent_of_their_mean_size": 27.8}, "HSE06 against r²SCAN": {"on_each_member's_sign": {"agree": 3, "disagree": 0}, "on_each_pair's_order": {"agree": 2, "disagree": 0, "too_close_to_tell": 1}, "mean_difference": -0.783, "mean_absolute_difference_as_percent_of_the_mean_size": 7.7, "mean_absolute_difference_in_changes_between_members_as_percent_of_their_mean_size": 16.7}, "HISS against r²SCAN": {"on_each_member's_sign": {"agree": 3, "disagree": 0}, "on_each_pair's_order": {"agree": 2, "disagree": 0, "too_close_to_tell": 1}, "mean_difference": -1.84, "mean_absolute_difference_as_percent_of_the_mean_size": 18.1, "mean_absolute_difference_in_changes_between_members_as_percent_of_their_mean_size": 27.8}, "DD-PBE0 against r²SCAN": {"on_each_member's_sign": {"agree": 3, "disagree": 0}, "on_each_pair's_order": {"agree": 2, "disagree": 0, "too_close_to_tell": 1}, "mean_difference": -1.43, "mean_absolute_difference_as_percent_of_the_mean_size": 14.1, "mean_absolute_difference_in_changes_between_members_as_percent_of_their_mean_size": 216.7}, "DD-RSH-CAM against r²SCAN": {"on_each_member's_sign": {"agree": 3, "disagree": 0}, "on_each_pair's_order": {"agree": 2, "disagree": 0, "too_close_to_tell": 1}, "mean_difference": -2.17, "mean_absolute_difference_as_percent_of_the_mean_size": 21.4, "mean_absolute_difference_in_changes_between_members_as_percent_of_their_mean_size": 200.0}}}, {"quantity": "conduction edge against a reference at the O atoms, in eV", "methods_and_checks": [{"for": ["Ga₂O₃, in cells of 180 atoms, cooled at 10 K/ps"], "about": "Plane-wave PAW calculations in the DFT code, on periodic amorphous cells of about 72 metal atoms, which a learned potential quenched and r²SCAN relaxed. The other methods are single points there, and the nuclei are at rest. DD-PBE0 has 1/ε∞ of exact exchange, and HISS is a double range-separated hybrid. DD-RSH-CAM has Thomas and Fermi's range here, counting the d shells, which isn't fitted to ε(q) as the published method's is. Each value is from six to eight cells, which the methods share, so they can agree on a difference that is only the cells' scatter. Cells that began to crystallise were dropped, and r²SCAN aged the rest by keeping the lower forms that passing defects set off. Real films are sputtered or grown, and not quenched. An edge's zero is the electrostatic potential within 0.5 Å of the O nuclei, less the free atom's, as a mean. It depends on the PAW datasets, so only changes between films in one method mean anything. Those aren't band offsets, since the zero moves with O's neighbours, as a core level does."}, {"for": ["Ga:Sn = 1:1, in cells of 154 atoms, cooled at 30 K/ps", "SnO₂, in cells of 156 atoms, cooled at 30 K/ps"], "about": "Plane-wave PAW calculations in the DFT code, on periodic amorphous cells of 52 to 72 metal atoms, which a learned potential quenched and r²SCAN relaxed. The other methods are single points there, and the nuclei are at rest. DD-PBE0 has 1/ε∞ of exact exchange, and HISS is a double range-separated hybrid. DD-RSH-CAM has Thomas and Fermi's range here, counting any filled outer d shells, which isn't fitted to ε(q) as the published method's is. Each value is from six cells, which the methods share, so they can agree on a difference that is only the cells' scatter. Cells that began to crystallise, or that formed an O–O or metal–metal bond, were dropped, and r²SCAN aged the rest by keeping the lower forms that passing defects set off. Real films are sputtered or grown, and not quenched. An edge's zero is the electrostatic potential within 0.5 Å of the O nuclei, less the free atom's, as a mean. It depends on the PAW datasets, so only changes between films in one method mean anything. Those aren't band offsets, since the zero moves with O's neighbours, as a core level does."}], "members": [{"member": "Ga₂O₃, in cells of 180 atoms, cooled at 10 K/ps", "note": "r²SCAN's standard error over 8 cells is 0.01. The two DD hybrids take 1/ε∞ = 0.307.", "r²SCAN": -7.83, "TASK": -7.17, "HSE06": -7.47, "HISS": -7.48, "DD-PBE0": -7.0, "DD-RSH-CAM": -6.98}, {"member": "Ga:Sn = 1:1, in cells of 154 atoms, cooled at 30 K/ps", "note": "r²SCAN's standard error over 6 cells is 0.01. The two DD hybrids take 1/ε∞ = 0.279.", "r²SCAN": -8.63, "TASK": -8.25, "HSE06": -8.35, "HISS": -8.41, "DD-PBE0": -7.98, "DD-RSH-CAM": -7.96}, {"member": "SnO₂, in cells of 156 atoms, cooled at 30 K/ps", "note": "r²SCAN's standard error over 6 cells is 0.01. The two DD hybrids take 1/ε∞ = 0.259.", "r²SCAN": -9.04, "TASK": -8.75, "HSE06": -8.8, "HISS": -8.88, "DD-PBE0": -8.49, "DD-RSH-CAM": -8.49}], "agreement": {"margin": 0.03, "all methods": {"on_each_member's_sign": {"agree": 3, "disagree": 0}, "on_each_pair's_order": {"agree": 3, "disagree": 0}}, "TASK against r²SCAN": {"on_each_member's_sign": {"agree": 3, "disagree": 0}, "on_each_pair's_order": {"agree": 3, "disagree": 0}, "mean_difference": 0.443, "mean_absolute_difference_as_percent_of_the_mean_size": 5.2, "mean_absolute_difference_in_changes_between_members_as_percent_of_their_mean_size": 30.6}, "HSE06 against r²SCAN": {"on_each_member's_sign": {"agree": 3, "disagree": 0}, "on_each_pair's_order": {"agree": 3, "disagree": 0}, "mean_difference": 0.293, "mean_absolute_difference_as_percent_of_the_mean_size": 3.5, "mean_absolute_difference_in_changes_between_members_as_percent_of_their_mean_size": 9.9}, "HISS against r²SCAN": {"on_each_member's_sign": {"agree": 3, "disagree": 0}, "on_each_pair's_order": {"agree": 3, "disagree": 0}, "mean_difference": 0.243, "mean_absolute_difference_as_percent_of_the_mean_size": 2.9, "mean_absolute_difference_in_changes_between_members_as_percent_of_their_mean_size": 15.7}, "DD-PBE0 against r²SCAN": {"on_each_member's_sign": {"agree": 3, "disagree": 0}, "on_each_pair's_order": {"agree": 3, "disagree": 0}, "mean_difference": 0.677, "mean_absolute_difference_as_percent_of_the_mean_size": 8.0, "mean_absolute_difference_in_changes_between_members_as_percent_of_their_mean_size": 23.1}, "DD-RSH-CAM against r²SCAN": {"on_each_member's_sign": {"agree": 3, "disagree": 0}, "on_each_pair's_order": {"agree": 3, "disagree": 0}, "mean_difference": 0.69, "mean_absolute_difference_as_percent_of_the_mean_size": 8.1, "mean_absolute_difference_in_changes_between_members_as_percent_of_their_mean_size": 24.8}}}, {"quantity": "electron's effective mass, in m₀", "methods_and_checks": [{"for": ["Ga₂O₃, in cells of 180 atoms, cooled at 10 K/ps"], "about": "Plane-wave PAW calculations in the DFT code, on periodic amorphous cells of about 72 metal atoms, which a learned potential quenched and r²SCAN relaxed. The other methods are single points there, and the nuclei are at rest. Each value is from six to eight cells, which the methods share, so they can agree on a difference that is only the cells' scatter. Cells that began to crystallise were dropped, and r²SCAN aged the rest by keeping the lower forms that passing defects set off. Real films are sputtered or grown, and not quenched. The mass is the mean of three at the conduction band's minimum, with no carriers."}, {"for": ["Ga:Sn = 1:1, in cells of 154 atoms, cooled at 30 K/ps", "SnO₂, in cells of 156 atoms, cooled at 30 K/ps"], "about": "Plane-wave PAW calculations in the DFT code, on periodic amorphous cells of 52 to 72 metal atoms, which a learned potential quenched and r²SCAN relaxed. The other methods are single points there, and the nuclei are at rest. Each value is from six cells, which the methods share, so they can agree on a difference that is only the cells' scatter. Cells that began to crystallise, or that formed an O–O or metal–metal bond, were dropped, and r²SCAN aged the rest by keeping the lower forms that passing defects set off. Real films are sputtered or grown, and not quenched. The mass is the mean of three at the conduction band's minimum, with no carriers."}], "members": [{"member": "Ga₂O₃, in cells of 180 atoms, cooled at 10 K/ps", "note": "r²SCAN's standard error over 8 cells is 0.002.", "r²SCAN": 0.284, "TASK": 0.334, "HSE06": 0.298}, {"member": "Ga:Sn = 1:1, in cells of 154 atoms, cooled at 30 K/ps", "note": "r²SCAN's standard error over 6 cells is 0.002.", "r²SCAN": 0.254, "TASK": 0.309, "HSE06": 0.27}, {"member": "SnO₂, in cells of 156 atoms, cooled at 30 K/ps", "note": "r²SCAN's standard error over 6 cells is 0.003.", "r²SCAN": 0.231, "TASK": 0.275, "HSE06": 0.244}], "agreement": {"margin": 0.004, "all methods": {"on_each_member's_sign": {"agree": 3, "disagree": 0}, "on_each_pair's_order": {"agree": 3, "disagree": 0}}, "TASK against r²SCAN": {"on_each_member's_sign": {"agree": 3, "disagree": 0}, "on_each_pair's_order": {"agree": 3, "disagree": 0}, "mean_difference": 0.0497, "mean_absolute_difference_as_percent_of_the_mean_size": 19.4, "mean_absolute_difference_in_changes_between_members_as_percent_of_their_mean_size": 20.8}, "HSE06 against r²SCAN": {"on_each_member's_sign": {"agree": 3, "disagree": 0}, "on_each_pair's_order": {"agree": 3, "disagree": 0}, "mean_difference": 0.0143, "mean_absolute_difference_as_percent_of_the_mean_size": 5.6, "mean_absolute_difference_in_changes_between_members_as_percent_of_their_mean_size": 5.7}}}, {"quantity": "optical permittivity ε∞", "methods_and_checks": [{"for": ["Ga₂O₃, in cells of 180 atoms, cooled at 10 K/ps"], "about": "Plane-wave PAW calculations in the DFT code, on periodic amorphous cells of about 72 metal atoms, which a learned potential quenched and r²SCAN relaxed. The other methods are single points there, and the nuclei are at rest. Each value is from six to eight cells, which the methods share, so they can agree on a difference that is only the cells' scatter. Cells that began to crystallise were dropped, and r²SCAN aged the rest by keeping the lower forms that passing defects set off. Real films are sputtered or grown, and not quenched. DD-PBE0's share of exact exchange is here 1.11 over r²SCAN's ε∞ of the cell."}, {"for": ["Ga:Sn = 1:1, in cells of 154 atoms, cooled at 30 K/ps", "SnO₂, in cells of 156 atoms, cooled at 30 K/ps"], "about": "Plane-wave PAW calculations in the DFT code, on periodic amorphous cells of 52 to 72 metal atoms, which a learned potential quenched and r²SCAN relaxed. The other methods are single points there, and the nuclei are at rest. Each value is from six cells, which the methods share, so they can agree on a difference that is only the cells' scatter. Cells that began to crystallise, or that formed an O–O or metal–metal bond, were dropped, and r²SCAN aged the rest by keeping the lower forms that passing defects set off. Real films are sputtered or grown, and not quenched. DD-PBE0's share of exact exchange is here 1.11 over r²SCAN's ε∞ of the cell. Its field is here at one k-point, in place of a 2×2×2 mesh, which lowered its ε∞ by 1% in a cell of InGaZnO₄."}], "members": [{"member": "Ga₂O₃, in cells of 180 atoms, cooled at 10 K/ps", "note": "r²SCAN's standard error over 8 cells is 0.02.", "r²SCAN": 3.55, "DD-PBE0": 3.26}, {"member": "Ga:Sn = 1:1, in cells of 154 atoms, cooled at 30 K/ps", "note": "r²SCAN's standard error over 6 cells is 0.02.", "r²SCAN": 3.95, "DD-PBE0": 3.59}, {"member": "SnO₂, in cells of 156 atoms, cooled at 30 K/ps", "note": "r²SCAN's standard error over 6 cells is 0.03.", "r²SCAN": 4.26, "DD-PBE0": 3.86}], "agreement": {"margin": 0.05, "DD-PBE0 against r²SCAN": {"on_each_member's_sign": {"agree": 3, "disagree": 0}, "on_each_pair's_order": {"agree": 3, "disagree": 0}, "mean_difference": -0.35, "mean_absolute_difference_as_percent_of_the_mean_size": 8.9, "mean_absolute_difference_in_changes_between_members_as_percent_of_their_mean_size": 15.5}}}, {"quantity": "ions' part of the static permittivity", "methods_and_checks": [{"for": ["Ga₂O₃, in cells of 180 atoms, cooled at 10 K/ps"], "about": "Plane-wave PAW calculations in the DFT code, on periodic amorphous cells of about 72 metal atoms, which a learned potential quenched and r²SCAN relaxed. The other methods are single points there, and the nuclei are at rest. Each value is from six to eight cells, which the methods share, so they can agree on a difference that is only the cells' scatter. Cells that began to crystallise were dropped, and r²SCAN aged the rest by keeping the lower forms that passing defects set off. Real films are sputtered or grown, and not quenched. The ions' part is harmonic and at fixed strain, and one soft mode can raise it greatly, so a film's is its cells' median."}, {"for": ["Ga:Sn = 1:1, in cells of 154 atoms, cooled at 30 K/ps", "SnO₂, in cells of 156 atoms, cooled at 30 K/ps"], "about": "Plane-wave PAW calculations in the DFT code, on periodic amorphous cells of 52 to 72 metal atoms, which a learned potential quenched and r²SCAN relaxed. The other methods are single points there, and the nuclei are at rest. Each value is from six cells, which the methods share, so they can agree on a difference that is only the cells' scatter. Cells that began to crystallise, or that formed an O–O or metal–metal bond, were dropped, and r²SCAN aged the rest by keeping the lower forms that passing defects set off. Real films are sputtered or grown, and not quenched. The ions' part is harmonic and at fixed strain, and one soft mode can raise it greatly, so a film's is its cells' median."}], "members": [{"member": "Ga₂O₃, in cells of 180 atoms, cooled at 10 K/ps", "note": "r²SCAN's standard error over 8 cells is 0.2.", "r²SCAN": 7.9}, {"member": "Ga:Sn = 1:1, in cells of 154 atoms, cooled at 30 K/ps", "note": "r²SCAN's standard error over 6 cells is 0.2.", "r²SCAN": 8.6}, {"member": "SnO₂, in cells of 156 atoms, cooled at 30 K/ps", "note": "r²SCAN's standard error over 6 cells is 0.3.", "r²SCAN": 9.5}]}, {"quantity": "density, in g/cm³", "methods_and_checks": [{"for": ["Ga₂O₃, in cells of 180 atoms, cooled at 10 K/ps"], "about": "Plane-wave PAW calculations in the DFT code, on periodic amorphous cells of about 72 metal atoms, which a learned potential quenched and r²SCAN relaxed. The other methods are single points there, and the nuclei are at rest. Each value is from six to eight cells, which the methods share, so they can agree on a difference that is only the cells' scatter. Cells that began to crystallise were dropped, and r²SCAN aged the rest by keeping the lower forms that passing defects set off. Real films are sputtered or grown, and not quenched."}, {"for": ["Ga:Sn = 1:1, in cells of 154 atoms, cooled at 30 K/ps", "SnO₂, in cells of 156 atoms, cooled at 30 K/ps"], "about": "Plane-wave PAW calculations in the DFT code, on periodic amorphous cells of 52 to 72 metal atoms, which a learned potential quenched and r²SCAN relaxed. The other methods are single points there, and the nuclei are at rest. Each value is from six cells, which the methods share, so they can agree on a difference that is only the cells' scatter. Cells that began to crystallise, or that formed an O–O or metal–metal bond, were dropped, and r²SCAN aged the rest by keeping the lower forms that passing defects set off. Real films are sputtered or grown, and not quenched. Measured amorphous oxides with Sn, Si or Mg were compared with the nearest of our films, or with a mean of two. Films with W, Al, Hf or any other added cation weren't checked, nor were any masses, edges or permittivities. Four densities, of In–Si and In–Sn oxides, were 7.2% off in r²SCAN (root mean square), and their changes by 60% of the measured ones, which misses our bars of 5 and 50%. In–Si's three were 5 to 9% too high and In–Sn's 4% too low, but they were measured in different ways. With no bar set, ours were 16 and 21% denser than an ALD Sn–Zn oxide and SnO₂ from solution."}], "members": [{"member": "Ga₂O₃, in cells of 180 atoms, cooled at 10 K/ps", "note": "r²SCAN's standard error over 8 cells is 0.03. Its cells' Bragg strength, a measure of order that is about 1 in a crystal, and lower in a glass's larger cells, is 0.16.", "r²SCAN": 5.26}, {"member": "Ga:Sn = 1:1, in cells of 154 atoms, cooled at 30 K/ps", "note": "r²SCAN's standard error over 6 cells is 0.03. Its cells' Bragg strength, a measure of order that is about 1 in a crystal, and lower in a glass's larger cells, is 0.18.", "r²SCAN": 5.95}, {"member": "SnO₂, in cells of 156 atoms, cooled at 30 K/ps", "note": "r²SCAN's standard error over 6 cells is 0.04. Its cells' Bragg strength, a measure of order that is about 1 in a crystal, and lower in a glass's larger cells, is 0.17.", "r²SCAN": 6.41}]}, {"quantity": "mean Ga–O bond, in Å", "methods_and_checks": [{"for": ["Ga₂O₃, in cells of 180 atoms, cooled at 10 K/ps"], "about": "Plane-wave PAW calculations in the DFT code, on periodic amorphous cells of about 72 metal atoms, which a learned potential quenched and r²SCAN relaxed. The other methods are single points there, and the nuclei are at rest. Each value is from six to eight cells, which the methods share, so they can agree on a difference that is only the cells' scatter. Cells that began to crystallise were dropped, and r²SCAN aged the rest by keeping the lower forms that passing defects set off. Real films are sputtered or grown, and not quenched. A metal atom is bonded to each O within 2.65 Å for In, 2.4 for Ga and 2.5 for Zn."}, {"for": ["Ga:Sn = 1:1, in cells of 154 atoms, cooled at 30 K/ps"], "about": "Plane-wave PAW calculations in the DFT code, on periodic amorphous cells of 52 to 72 metal atoms, which a learned potential quenched and r²SCAN relaxed. The other methods are single points there, and the nuclei are at rest. Each value is from six cells, which the methods share, so they can agree on a difference that is only the cells' scatter. Cells that began to crystallise, or that formed an O–O or metal–metal bond, were dropped, and r²SCAN aged the rest by keeping the lower forms that passing defects set off. Real films are sputtered or grown, and not quenched. A metal atom is bonded to each O within 2.65 Å for In, 2.4 Å for Ga, 2.35 Å for Al, 2.7 Å for Sc, 2.95 Å for Y, 3.2 Å for La, 2.15 Å for Si, 2.35 Å for Ge, 2.6 Å for Sn, 2.55 Å for Ti, 2.8 Å for Zr, 2.75 Å for Hf, 2.55 Å for Sb, 2.65 Å for Nb, 2.6 Å for Ta, 2.55 Å for W, 2.65 Å for Mg and 2.5 Å for Zn."}], "members": [{"member": "Ga₂O₃, in cells of 180 atoms, cooled at 10 K/ps", "note": "r²SCAN's standard error over 8 cells is 0.002.", "r²SCAN": 1.913}, {"member": "Ga:Sn = 1:1, in cells of 154 atoms, cooled at 30 K/ps", "note": "r²SCAN's standard error over 6 cells is 0.004.", "r²SCAN": 1.919}]}, {"quantity": "mean number of bonds of Ga", "methods_and_checks": [{"for": ["Ga₂O₃, in cells of 180 atoms, cooled at 10 K/ps"], "about": "Plane-wave PAW calculations in the DFT code, on periodic amorphous cells of about 72 metal atoms, which a learned potential quenched and r²SCAN relaxed. The other methods are single points there, and the nuclei are at rest. Each value is from six to eight cells, which the methods share, so they can agree on a difference that is only the cells' scatter. Cells that began to crystallise were dropped, and r²SCAN aged the rest by keeping the lower forms that passing defects set off. Real films are sputtered or grown, and not quenched. A metal atom is bonded to each O within 2.65 Å for In, 2.4 for Ga and 2.5 for Zn."}, {"for": ["Ga:Sn = 1:1, in cells of 154 atoms, cooled at 30 K/ps"], "about": "Plane-wave PAW calculations in the DFT code, on periodic amorphous cells of 52 to 72 metal atoms, which a learned potential quenched and r²SCAN relaxed. The other methods are single points there, and the nuclei are at rest. Each value is from six cells, which the methods share, so they can agree on a difference that is only the cells' scatter. Cells that began to crystallise, or that formed an O–O or metal–metal bond, were dropped, and r²SCAN aged the rest by keeping the lower forms that passing defects set off. Real films are sputtered or grown, and not quenched. A metal atom is bonded to each O within 2.65 Å for In, 2.4 Å for Ga, 2.35 Å for Al, 2.7 Å for Sc, 2.95 Å for Y, 3.2 Å for La, 2.15 Å for Si, 2.35 Å for Ge, 2.6 Å for Sn, 2.55 Å for Ti, 2.8 Å for Zr, 2.75 Å for Hf, 2.55 Å for Sb, 2.65 Å for Nb, 2.6 Å for Ta, 2.55 Å for W, 2.65 Å for Mg and 2.5 Å for Zn."}], "members": [{"member": "Ga₂O₃, in cells of 180 atoms, cooled at 10 K/ps", "note": "r²SCAN's standard error over 8 cells is 0.02.", "r²SCAN": 4.6}, {"member": "Ga:Sn = 1:1, in cells of 154 atoms, cooled at 30 K/ps", "note": "r²SCAN's standard error over 6 cells is 0.05.", "r²SCAN": 4.67}]}, {"quantity": "mean number of bonds of O", "methods_and_checks": [{"for": ["Ga₂O₃, in cells of 180 atoms, cooled at 10 K/ps"], "about": "Plane-wave PAW calculations in the DFT code, on periodic amorphous cells of about 72 metal atoms, which a learned potential quenched and r²SCAN relaxed. The other methods are single points there, and the nuclei are at rest. Each value is from six to eight cells, which the methods share, so they can agree on a difference that is only the cells' scatter. Cells that began to crystallise were dropped, and r²SCAN aged the rest by keeping the lower forms that passing defects set off. Real films are sputtered or grown, and not quenched. A metal atom is bonded to each O within 2.65 Å for In, 2.4 for Ga and 2.5 for Zn."}, {"for": ["Ga:Sn = 1:1, in cells of 154 atoms, cooled at 30 K/ps", "SnO₂, in cells of 156 atoms, cooled at 30 K/ps"], "about": "Plane-wave PAW calculations in the DFT code, on periodic amorphous cells of 52 to 72 metal atoms, which a learned potential quenched and r²SCAN relaxed. The other methods are single points there, and the nuclei are at rest. Each value is from six cells, which the methods share, so they can agree on a difference that is only the cells' scatter. Cells that began to crystallise, or that formed an O–O or metal–metal bond, were dropped, and r²SCAN aged the rest by keeping the lower forms that passing defects set off. Real films are sputtered or grown, and not quenched. A metal atom is bonded to each O within 2.65 Å for In, 2.4 Å for Ga, 2.35 Å for Al, 2.7 Å for Sc, 2.95 Å for Y, 3.2 Å for La, 2.15 Å for Si, 2.35 Å for Ge, 2.6 Å for Sn, 2.55 Å for Ti, 2.8 Å for Zr, 2.75 Å for Hf, 2.55 Å for Sb, 2.65 Å for Nb, 2.6 Å for Ta, 2.55 Å for W, 2.65 Å for Mg and 2.5 Å for Zn."}], "members": [{"member": "Ga₂O₃, in cells of 180 atoms, cooled at 10 K/ps", "note": "r²SCAN's standard error over 8 cells is 0.01.", "r²SCAN": 3.07}, {"member": "Ga:Sn = 1:1, in cells of 154 atoms, cooled at 30 K/ps", "note": "r²SCAN's standard error over 6 cells is 0.01.", "r²SCAN": 2.99}, {"member": "SnO₂, in cells of 156 atoms, cooled at 30 K/ps", "note": "r²SCAN's standard error over 6 cells is 0.003.", "r²SCAN": 2.9}]}, {"quantity": "mean Sn–O bond, in Å", "methods_and_checks": ["Plane-wave PAW calculations in the DFT code, on periodic amorphous cells of 52 to 72 metal atoms, which a learned potential quenched and r²SCAN relaxed. The other methods are single points there, and the nuclei are at rest. Each value is from six cells, which the methods share, so they can agree on a difference that is only the cells' scatter. Cells that began to crystallise, or that formed an O–O or metal–metal bond, were dropped, and r²SCAN aged the rest by keeping the lower forms that passing defects set off. Real films are sputtered or grown, and not quenched. A metal atom is bonded to each O within 2.65 Å for In, 2.4 Å for Ga, 2.35 Å for Al, 2.7 Å for Sc, 2.95 Å for Y, 3.2 Å for La, 2.15 Å for Si, 2.35 Å for Ge, 2.6 Å for Sn, 2.55 Å for Ti, 2.8 Å for Zr, 2.75 Å for Hf, 2.55 Å for Sb, 2.65 Å for Nb, 2.6 Å for Ta, 2.55 Å for W, 2.65 Å for Mg and 2.5 Å for Zn."], "members": [{"member": "Ga:Sn = 1:1, in cells of 154 atoms, cooled at 30 K/ps", "note": "r²SCAN's standard error over 6 cells is 0.002.", "r²SCAN": 2.081}, {"member": "SnO₂, in cells of 156 atoms, cooled at 30 K/ps", "note": "r²SCAN's standard error over 6 cells is 0.001.", "r²SCAN": 2.082}]}, {"quantity": "mean number of bonds of Sn", "methods_and_checks": ["Plane-wave PAW calculations in the DFT code, on periodic amorphous cells of 52 to 72 metal atoms, which a learned potential quenched and r²SCAN relaxed. The other methods are single points there, and the nuclei are at rest. Each value is from six cells, which the methods share, so they can agree on a difference that is only the cells' scatter. Cells that began to crystallise, or that formed an O–O or metal–metal bond, were dropped, and r²SCAN aged the rest by keeping the lower forms that passing defects set off. Real films are sputtered or grown, and not quenched. A metal atom is bonded to each O within 2.65 Å for In, 2.4 Å for Ga, 2.35 Å for Al, 2.7 Å for Sc, 2.95 Å for Y, 3.2 Å for La, 2.15 Å for Si, 2.35 Å for Ge, 2.6 Å for Sn, 2.55 Å for Ti, 2.8 Å for Zr, 2.75 Å for Hf, 2.55 Å for Sb, 2.65 Å for Nb, 2.6 Å for Ta, 2.55 Å for W, 2.65 Å for Mg and 2.5 Å for Zn."], "members": [{"member": "Ga:Sn = 1:1, in cells of 154 atoms, cooled at 30 K/ps", "note": "r²SCAN's standard error over 6 cells is 0.02.", "r²SCAN": 5.81}, {"member": "SnO₂, in cells of 156 atoms, cooled at 30 K/ps", "note": "r²SCAN's standard error over 6 cells is 0.006.", "r²SCAN": 5.79}]}]}